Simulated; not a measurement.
{"formula": "CsMoO2(NO3)3", "space_group": "C2", "property": "electric field gradients and quadrupole couplings", "method": {"name": "r²SCAN", "program": "dft", "known_error": "In our tests on 74 crystals, 83 quadrupole couplings of various elements lay typically 10% from the measured ones, and within 25% four times in five, though small ones can be far off."}, "notes": ["The gradients are for atoms at rest. Vzz is the tensor's principal value of largest size. A coupling is the size of eQVzz/h, for the isotope's tabulated quadrupole moment Q (Stone, IAEA, INDC(NDS)-0833, 2021). A site's number counts its element's sites in the structure's order.", "The remaining notes are on the crystal's structure and ground state.", "In a wide-gap oxide of Ti, V, Nb, Ta, Mo or W, the gap in r²SCAN is typically 0 to 15% below the measured edge of absorption, by our tests."], "caution": "Some of these results are doubtful; see the notes after them.", "values": {"sites": {"Cs1": {"Vzz_1e21_V_per_m2": -4.77, "asymmetry": 0.42, "isotope": "133Cs", "quadrupole_coupling_size_MHz": 0.395, "highest_NQR_line_MHz": 0.083}, "Cs2": {"Vzz_1e21_V_per_m2": 3.25, "asymmetry": 0.46, "isotope": "133Cs", "quadrupole_coupling_size_MHz": 0.269, "highest_NQR_line_MHz": 0.056}, "Mo": {"Vzz_1e21_V_per_m2": 6.18, "asymmetry": 0.78, "isotope": "95Mo", "quadrupole_coupling_size_MHz": 3.29, "highest_NQR_line_MHz": 0.902}, "N1": {"Vzz_1e21_V_per_m2": 0.93, "asymmetry": 0.32, "Vzz_axis": "at 76° to its shortest bond (to O)", "isotope": "14N", "quadrupole_coupling_size_MHz": 0.461, "highest_NQR_line_MHz": 0.383}, "N2": {"Vzz_1e21_V_per_m2": 1.94, "asymmetry": 0.1, "Vzz_axis": "towards a neighbouring O", "isotope": "14N", "quadrupole_coupling_size_MHz": 0.957, "highest_NQR_line_MHz": 0.742}, "N3": {"Vzz_1e21_V_per_m2": 2.12, "asymmetry": 0.03, "Vzz_axis": "at 61° to its shortest bond (to O)", "isotope": "14N", "quadrupole_coupling_size_MHz": 1.05, "highest_NQR_line_MHz": 0.794}, "O1": {"Vzz_1e21_V_per_m2": -21.2, "asymmetry": 0.82, "isotope": "17O", "quadrupole_coupling_size_MHz": 13.1, "highest_NQR_line_MHz": 3.57}, "O2": {"Vzz_1e21_V_per_m2": -20.9, "asymmetry": 0.88, "isotope": "17O", "quadrupole_coupling_size_MHz": 12.9, "highest_NQR_line_MHz": 3.48}, "O3": {"Vzz_1e21_V_per_m2": 8.19, "asymmetry": 0.35, "isotope": "17O", "quadrupole_coupling_size_MHz": 5.07, "highest_NQR_line_MHz": 1.49}, "O4": {"Vzz_1e21_V_per_m2": -20.7, "asymmetry": 0.91, "isotope": "17O", "quadrupole_coupling_size_MHz": 12.8, "highest_NQR_line_MHz": 3.44}, "O5": {"Vzz_1e21_V_per_m2": 21.9, "asymmetry": 0.11, "isotope": "17O", "quadrupole_coupling_size_MHz": 13.6, "highest_NQR_line_MHz": 4.06}, "O6": {"Vzz_1e21_V_per_m2": 21.3, "asymmetry": 0.26, "isotope": "17O", "quadrupole_coupling_size_MHz": 13.2, "highest_NQR_line_MHz": 3.91}, "O7": {"Vzz_1e21_V_per_m2": 7.04, "asymmetry": 0.31, "isotope": "17O", "quadrupole_coupling_size_MHz": 4.36, "highest_NQR_line_MHz": 1.28}, "O8": {"Vzz_1e21_V_per_m2": 22.2, "asymmetry": 0.17, "isotope": "17O", "quadrupole_coupling_size_MHz": 13.8, "highest_NQR_line_MHz": 4.1}, "O9": {"Vzz_1e21_V_per_m2": 21.2, "asymmetry": 0.58, "isotope": "17O", "quadrupole_coupling_size_MHz": 13.1, "highest_NQR_line_MHz": 3.72}, "O10": {"Vzz_1e21_V_per_m2": -21.1, "asymmetry": 0.88, "isotope": "17O", "quadrupole_coupling_size_MHz": 13.0, "highest_NQR_line_MHz": 3.52}, "O11": {"Vzz_1e21_V_per_m2": -20.8, "asymmetry": 0.86, "isotope": "17O", "quadrupole_coupling_size_MHz": 12.8, "highest_NQR_line_MHz": 3.47}}}, "structure": {"cell": {"a": 13.052, "b": 8.397, "c": 10.012, "beta": 114.56}, "sites": [["Cs", "2a", 0, 0, 0], ["Cs", "2b", 0, 0.3918, 0.5], ["Mo", "4c", 0.1951, 0.8877, 0.7113], ["N", "4c", 0.1243, 0.5866, 0.2161], ["N", "4c", 0.1535, 0.0261, 0.4169], ["N", "4c", 0.1765, 0.3521, 0.958], ["O", "4c", 0.0386, 0.6616, 0.1844], ["O", "4c", 0.0938, 0.2954, 0.8605], ["O", "4c", 0.0919, 0.9415, 0.7615], ["O", "4c", 0.115, 0.1327, 0.3281], ["O", "4c", 0.1363, 0.0444, 0.5402], ["O", "4c", 0.1458, 0.4621, 0.2998], ["O", "4c", 0.1543, 0.7141, 0.6192], ["O", "4c", 0.1939, 0.2998, 0.0955], ["O", "4c", 0.1997, 0.6189, 0.1718], ["O", "4c", 0.2029, 0.9084, 0.4047], ["O", "4c", 0.2422, 0.4457, 0.9457]], "relaxed_in": "r²SCAN", "starting_structure": "a calculated one from the Materials Project"}, "ground_state": {"method": "r²SCAN", "program": "dft", "energy_above_hull_meV_per_atom": 0, "magnetic_order": "none"}, "notes_on_the_results": {"notes": ["By Löwdin's projections, N1's p orbital along the axis of Vzz holds 0.98 electrons, and the two across it 1.07 each on average; N2's p orbital along the axis of Vzz holds 0.98 electrons, and the two across it 1.07 each on average; N3's p orbital along the axis of Vzz holds 0.98 electrons, and the two across it 1.06 each on average. These counts move charge from anions to cations, so they compare only between sites with like neighbours, and to about 0.03 electron. In our tests an imbalance of under 0.2 electron followed the gradient poorly.", "Where the asymmetry is near 1, Vzz's sign and axis say little."]}, "run_times": {"this_property": ["r²SCAN single point with electric field gradients (32 atoms, 72 k-points): 20 s on 16 vCPUs (AMD EPYC).", "r²SCAN single point (32 atoms, 72 k-points): 27 s on 16 vCPUs (AMD EPYC).", "Together these used 13 vCPU-minutes."]}}